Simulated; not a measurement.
{"formula": "LaGaO3", "space_group": "Imma", "property": "relaxed structure and formation energy", "method": {"name": "r²SCAN", "program": "dft", "known_error": "On oxides and halides in our tests, it missed measured formation enthalpies by 0.07 eV per atom and volumes by 1% on average. Its competing phases and elements may have used any of our builds. Put on one zero, their energies agreed within 0.13 meV per atom in nine of ten, but about one magnetic run in fifty ended in another state."}, "notes": ["A learned potential took the relaxation's first steps, and DFT finished it. No distortion of lower symmetry was looked for, except any that an order of spins or orbitals brings, so the crystal may be unstable against one.", "The hull is built from a list of measured and predicted phases of these elements, in the same method. Most of those were relaxed by a learned potential and then loosely by DFT, which in a few left the potential's cell as it was.", "A label such as O1 counts that element's sites, in the structure's order.", "The formation energy is relative to double hcp La, α-Ga and O₂ molecules.", "The gap in r²SCAN is typically 20 to 30% too narrow, by our tests."], "structure": {"cell": {"a": 5.487, "b": 7.759, "c": 5.539}, "sites": [["La", "4e", 0, 0.25, 0.4943], ["Ga", "4a", 0, 0, 0], ["O", "4e", 0, 0.25, 0.9273], ["O", "8g", 0.25, 0.0394, 0.25]], "relaxed_in": "r²SCAN", "before_relaxation": {"source": "a calculated one from the Materials Project", "space_group": "Imma", "cell": {"a": 5.54, "b": 7.853, "c": 5.594}, "sites": [["La", "4e", 0, 0.25, 0.4913], ["Ga", "4a", 0, 0, 0], ["O", "4e", 0, 0.25, 0.9184], ["O", "8g", 0.25, 0.0453, 0.25]]}}, "values": {"formation_energy_eV_per_atom": -2.965, "energy_above_hull_meV_per_atom": 0, "cohesive_energy_eV_per_atom": 6.02, "band_gap_eV": 4.19, "gap_is_direct": false, "least_direct_gap_eV": 4.32, "density_g_per_cm3": 7.23, "volume_Å3_per_atom": 11.79, "magnetic_order": "none", "dimensions_of_bonding": 3, "is_polar": false, "nearest_neighbours_Å": {"Ga–O": 1.97, "La–O": 2.4}, "neighbours": {"La": "11 O at 2.40 to 2.99 Å [1 more O at 3.14 Å]", "Ga": "6 O (4 at 1.97 and 2 at 1.98 Å) [GaO₆ octahedron]", "O1": "2 Ga at 1.98 Å (157° apart) and 3 La (1 at 2.40 and 2 at 2.78 Å)", "O2": "2 Ga at 1.97 Å (162° apart) and 4 La (2 at 2.53 and 2 at 2.99 Å)"}, "shortest_distances_of_other_pairs_Å": {"La–Ga": 3.36, "La–La": 3.85, "Ga–Ga": 3.88}, "lowest_mixture_of_other_formulas": [{"formula": "La3Ga5O12", "space_group": "Ia-3d", "share_of_atoms": 0.571, "formation_energy_eV_per_atom": -2.747, "structure_is_from": "the Materials Project"}, {"formula": "La4Ga2O9", "space_group": "P2_1/c", "share_of_atoms": 0.429, "formation_energy_eV_per_atom": -3.22, "structure_is_from": "the Materials Project"}], "energy_above_that_mixture_meV_per_atom": -15}, "measured": ["Measured at an unlisted temperature, in space group Pnma: a = 5.490 Å, b = 7.771 Å and c = 5.523 Å (Vasylechko et al., Materials Research Bulletin 35, 333, 2000; COD 1526869). The relaxed volume is 0.1% larger. The relaxed crystal is more symmetric than the measured one: its cell's shape differs by strains of up to 0.3%, and its atoms are displaced by up to 0.24 Å. The measured crystal has twice as many atoms in its primitive cell.", "The measured bulk modulus is 172 GPa, from the unit cell's compression, for the crystal whose published structure has space group Pnma (quoted by Ardit, Journal of Physics and Chemistry of Solids, 2015).", "The measured hardness is about 8 GPa, a Vickers hardness, by indentation, on single crystals, for the crystal whose published structure has space group Pnma (Pathak et al., Journal of the European Ceramic Society, 2008).", "The measured static permittivity is 27, by microwave measurement, on a polycrystal, for the crystal whose published structure has space group Pnma (Zheng et al., Journal of Materials Science, 2005).", "The measured quadrupole coupling of its Ga atoms is 2 MHz, for ⁶⁹Ga, by solid-state NMR, on a powder, for the crystal whose published structure has space group Pnma (Ash and Grandinetti, Magnetic Resonance in Chemistry, 2006).", "The measured isotropic chemical shift of its Ga atoms is 56.1 ppm, relative to aqueous Ga(NO₃)₃, by magic-angle-spinning NMR, on a powder, for the crystal whose published structure has space group Pnma (Ash and Grandinetti, Magnetic Resonance in Chemistry, 2006).", "Measured on LaGaO3 (Pnma): band gap 4.4 eV.", "Measured on LaGaO3 (orthorhombic perovskite, Pnma): band gap 4.4 eV.", "Measured on LaGaO3 (perovskite, Pnma): density 7.208 g/cm³ (from unit-cell volume).", "Measured on LaGaO3 (Pnma): volume 11.78 Å³/atom (diffraction).", "Measured on LaGaO3 (Pnma): volume 11.74 Å³/atom (diffraction)."], "notes_on_the_results": {"notes": ["Through its 11 O, La shares faces with 4 La and 6 Ga, edges with 2 La and 2 Ga, and corners with 10 La. Through its 6 O, Ga shares faces with 6 La, edges with 2 La, and corners with 6 Ga (Ga–O–Ga 157 to 162°).", "Another structure of this formula, a measured one (COD 1526869) in space group Pnma, lies 1 meV per atom below the crystal, which counts as a tie, and has nearly the same volume.", "No moments survive from a start with parallel spins.", "The band gap is indirect, from the zone-boundary point k = (0.5, 0, 0.5) to Γ. The least direct gap lies at Γ. Here k is in the reciprocal axes of the conventional cell."]}, "run_times": {"relaxation_and_ground_state": ["The learned potential PET-MAD, first guess at the structure, which DFT may not use (10 atoms): 13 s on 4 vCPUs (Intel Xeon).", "r²SCAN single point, 2 runs (10 atoms): 7 s (72 k-points, spin-polarised) and 12 s (7×7×7 k-mesh) on 4 vCPUs (AMD EPYC).", "r²SCAN relaxation (10 atoms, 72 k-points, 5 steps): 9 s on 4 vCPUs (AMD EPYC).", "r²SCAN single point with band energies, 2 runs (10 atoms, 72 k-points): 8 s (bands at 34 k-points) and 12 s (bands at 96 k-points) on 4 vCPUs (AMD EPYC).", "Together these used 4.1 vCPU-minutes."]}}